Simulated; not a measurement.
{"formula": "Ca3Sn2O7", "space_group": "Cmcm", "property": "infrared spectrum", "method": {"name": "r²SCAN, from the harmonic vibrations at Γ and the Born charges", "program": "dft", "known_error": "In our tests of r²SCAN on 200 measured infrared and Raman lines of 41 crystals, half of the frequencies were within 1.6% and nine in ten within 7%, soft ones worst, but no intensity was compared with a measurement."}, "notes": ["By symmetry, the optical modes are 10Ag + 12B1g + 7B2g + 7B3g, seen in Raman spectra alone; 8B1u + 11B2u + 9B3u, seen in infrared spectra alone; and 5Au, seen in neither.", "Only a few kinds of bond are examined in naming a mode's motion, so it may also stretch others.", "The lines are at their harmonic, transverse frequencies, and a negative one is imaginary. Stability away from Γ wasn't calculated. Intensities are areas, averaged over directions and for a mole of the formula as it's written. A relative one has the largest as 100, and is null where symmetry forbids the line. Brackets give the direction of the field that is absorbed. Only the main shares of the kinetic energy are given.", "The values leave out spin–orbit coupling.", "The remaining notes are on the crystal's structure and ground state.", "The gap in r²SCAN is typically 20 to 30% too narrow, by our tests."], "caution": "Some of these results are doubtful; see the notes after them.", "structure": {"cell": {"a": 19.688, "b": 5.682, "c": 5.629}, "sites": [["Ca", "4c", 0, 0.2271, 0.25], ["Ca", "8g", 0.1911, 0.2401, 0.25], ["Sn", "8g", 0.1005, 0.7465, 0.25], ["O", "4c", 0, 0.6396, 0.25], ["O", "8e", 0.0765, 0, 0], ["O", "8e", 0.3753, 0, 0], ["O", "8g", 0.2002, 0.8415, 0.25]], "relaxed_in": "r²SCAN", "starting_structure": "a guess, made by putting other elements into another crystal's structure, and relaxing or resizing it with learned potentials"}, "values": {"infrared_active_lines": 28, "strongest_line_cm-1": null, "as_calculated_for_the_unstable_structure": {"strongest_line_cm-1": 315, "its_intensity_km_per_mol": 1219, "total_intensity_km_per_mol": 8662, "highest_polar_longitudinal_frequency_cm-1": 768, "lines": [{"frequency_cm-1": -139, "symmetry": "B1u (∥ c)", "relative_intensity": 9, "raman_active": false, "kinetic_energy": "O 60%, Ca 40%"}, {"frequency_cm-1": -111, "symmetry": "B2g", "relative_intensity": null, "raman_active": true, "kinetic_energy": "O 59%, Ca 41%"}, {"frequency_cm-1": -56, "symmetry": "B1u (∥ c)", "relative_intensity": 62, "raman_active": false, "kinetic_energy": "O 63%, Ca 36%"}, {"frequency_cm-1": -38, "symmetry": "Au", "relative_intensity": null, "raman_active": false, "kinetic_energy": "Ca 68%, O 31%"}, {"frequency_cm-1": 32, "symmetry": "B3g", "relative_intensity": null, "raman_active": true, "kinetic_energy": "Ca 52%, O 45%"}, {"frequency_cm-1": 93, "symmetry": "B1g", "relative_intensity": null, "raman_active": true, "kinetic_energy": "Sn 60%, O 24%, Ca 16%"}, {"frequency_cm-1": 102, "symmetry": "B2g", "relative_intensity": null, "raman_active": true, "kinetic_energy": "Sn 69%, O 24%"}, {"frequency_cm-1": 109, "symmetry": "B3g", "relative_intensity": null, "raman_active": true, "kinetic_energy": "Ca 71%, O 22%"}, {"frequency_cm-1": 150, "symmetry": "B2g", "relative_intensity": null, "raman_active": true, "kinetic_energy": "O 90%"}, {"frequency_cm-1": 153, "symmetry": "B2u (∥ b)", "relative_intensity": 0, "raman_active": false, "kinetic_energy": "Ca 76%, O 17%"}, {"frequency_cm-1": 155, "symmetry": "Ag", "relative_intensity": null, "raman_active": true, "kinetic_energy": "Ca 50%, Sn 39%"}, {"frequency_cm-1": 155, "symmetry": "B1g", "relative_intensity": null, "raman_active": true, "kinetic_energy": "Sn 56%, Ca 35%"}, {"frequency_cm-1": 170, "symmetry": "Au", "relative_intensity": null, "raman_active": false, "kinetic_energy": "O 63%, Sn 23%"}, {"frequency_cm-1": 174, "symmetry": "B1u (∥ c)", "relative_intensity": 0, "raman_active": false, "kinetic_energy": "O 94%"}, {"frequency_cm-1": 181, "symmetry": "Ag", "relative_intensity": null, "raman_active": true, "kinetic_energy": "Sn 52%, Ca 29%, O 20%"}, {"frequency_cm-1": 183, "symmetry": "B1g", "relative_intensity": null, "raman_active": true, "kinetic_energy": "Ca 64%, Sn 32%"}, {"frequency_cm-1": 187, "symmetry": "B3u (∥ a)", "relative_intensity": 1, "raman_active": false, "kinetic_energy": "Ca 52%, Sn 27%, O 21%"}, {"frequency_cm-1": 194, "symmetry": "B1u (∥ c)", "relative_intensity": 1, "raman_active": false, "kinetic_energy": "Ca 55%, O 40%"}, {"frequency_cm-1": 195, "symmetry": "B2u (∥ b)", "relative_intensity": 8, "raman_active": false, "kinetic_energy": "Ca 58%, Sn 32%"}, {"frequency_cm-1": 195, "symmetry": "Ag", "relative_intensity": null, "raman_active": true, "kinetic_energy": "Ca 43%, Sn 30%, O 27%"}, {"frequency_cm-1": 195, "symmetry": "B3g", "relative_intensity": null, "raman_active": true, "kinetic_energy": "O 57%, Sn 29%"}, {"frequency_cm-1": 213, "symmetry": "B3u (∥ a)", "relative_intensity": 45, "raman_active": false, "kinetic_energy": "Ca 64%, O 19%, Sn 17%"}, {"frequency_cm-1": 217, "symmetry": "B2u (∥ b)", "relative_intensity": 2, "raman_active": false, "kinetic_energy": "Ca 56%, Sn 40%"}, {"frequency_cm-1": 220, "symmetry": "B1u (∥ c)", "relative_intensity": 0, "raman_active": false, "kinetic_energy": "O 40%, Ca 38%, Sn 22%"}, {"frequency_cm-1": 232, "symmetry": "B1g", "relative_intensity": null, "raman_active": true, "kinetic_energy": "Ca 80%"}, {"frequency_cm-1": 235, "symmetry": "B3u (∥ a)", "relative_intensity": 0, "raman_active": false, "kinetic_energy": "Ca 62%, Sn 26%"}, {"frequency_cm-1": 239, "symmetry": "B2g", "relative_intensity": null, "raman_active": true, "kinetic_energy": "O 46%, Ca 42%"}, {"frequency_cm-1": 241, "symmetry": "B3g", "relative_intensity": null, "raman_active": true, "kinetic_energy": "O 45%, Ca 32%, Sn 22%"}, {"frequency_cm-1": 243, "symmetry": "B1g", "relative_intensity": null, "raman_active": true, "kinetic_energy": "Ca 74%, Sn 16%"}, {"frequency_cm-1": 263, "symmetry": "B2u (∥ b)", "relative_intensity": 0, "raman_active": false, "kinetic_energy": "Ca 48%, Sn 47%"}, {"frequency_cm-1": 263, "symmetry": "Ag", "relative_intensity": null, "raman_active": true, "kinetic_energy": "Ca 80%, O 19%"}, {"frequency_cm-1": 272, "symmetry": "B1u (∥ c)", "relative_intensity": 80, "raman_active": false, "kinetic_energy": "O 85%"}, {"frequency_cm-1": 272, "symmetry": "B2g", "relative_intensity": null, "raman_active": true, "kinetic_energy": "O 87%"}, {"frequency_cm-1": 281, "symmetry": "Au", "relative_intensity": null, "raman_active": false, "kinetic_energy": "O 50%, Sn 37%"}, {"frequency_cm-1": 299, "symmetry": "B3u (∥ a)", "relative_intensity": 2, "raman_active": false, "kinetic_energy": "O 70%, Ca 20%"}, {"frequency_cm-1": 308, "symmetry": "B1g", "relative_intensity": null, "raman_active": true, "kinetic_energy": "O 73%, Ca 17%"}, {"frequency_cm-1": 309, "symmetry": "Au", "relative_intensity": null, "raman_active": false, "kinetic_energy": "O 75%, Sn 24%"}, {"frequency_cm-1": 315, "symmetry": "B2u (∥ b)", "relative_intensity": 100, "raman_active": false, "kinetic_energy": "O 80%"}, {"frequency_cm-1": 319, "symmetry": "B3u (∥ a)", "relative_intensity": 11, "raman_active": false, "kinetic_energy": "Ca 63%, Sn 22%, O 15%"}, {"frequency_cm-1": 320, "symmetry": "Ag", "relative_intensity": null, "raman_active": true, "kinetic_energy": "Ca 47%, Sn 46%"}, {"frequency_cm-1": 325, "symmetry": "Ag", "relative_intensity": null, "raman_active": true, "kinetic_energy": "O 58%, Ca 42%"}, {"frequency_cm-1": 334, "symmetry": "B3g", "relative_intensity": null, "raman_active": true, "kinetic_energy": "O 90%"}, {"frequency_cm-1": 350, "symmetry": "Au", "relative_intensity": null, "raman_active": false, "kinetic_energy": "O 80%"}, {"frequency_cm-1": 353, "symmetry": "B3u (∥ a)", "relative_intensity": 86, "raman_active": false, "kinetic_energy": "O 60%, Sn 40%"}, {"frequency_cm-1": 368, "symmetry": "B2u (∥ b)", "relative_intensity": 3, "raman_active": false, "kinetic_energy": "O 90%"}, {"frequency_cm-1": 372, "symmetry": "B3g", "relative_intensity": null, "raman_active": true, "kinetic_energy": "O 46%, Sn 31%, Ca 23%"}, {"frequency_cm-1": 376, "symmetry": "B2u (∥ b)", "relative_intensity": 77, "raman_active": false, "kinetic_energy": "O 83%"}, {"frequency_cm-1": 377, "symmetry": "B1g", "relative_intensity": null, "raman_active": true, "kinetic_energy": "O 89%"}, {"frequency_cm-1": 389, "symmetry": "B3g", "relative_intensity": null, "raman_active": true, "kinetic_energy": "O 95%"}, {"frequency_cm-1": 407, "symmetry": "Ag", "relative_intensity": null, "raman_active": true, "kinetic_energy": "O 89%"}, {"frequency_cm-1": 430, "symmetry": "B1g", "relative_intensity": null, "raman_active": true, "kinetic_energy": "O 99%"}, {"frequency_cm-1": 439, "symmetry": "B2u (∥ b)", "relative_intensity": 1, "raman_active": false, "kinetic_energy": "O 99%"}, {"frequency_cm-1": 440, "symmetry": "Ag", "relative_intensity": null, "raman_active": true, "kinetic_energy": "O 95%"}, {"frequency_cm-1": 441, "symmetry": "B3u (∥ a)", "relative_intensity": 0, "raman_active": false, "kinetic_energy": "O 92%"}, {"frequency_cm-1": 468, "symmetry": "Ag", "relative_intensity": null, "raman_active": true, "kinetic_energy": "O 83%"}, {"frequency_cm-1": 516, "symmetry": "B1g", "relative_intensity": null, "raman_active": true, "kinetic_energy": "O 98%", "motion": "stretches Sn–O"}, {"frequency_cm-1": 530, "symmetry": "B2g", "relative_intensity": null, "raman_active": true, "kinetic_energy": "O 100%", "motion": "stretches Sn–O"}, {"frequency_cm-1": 537, "symmetry": "B1u (∥ c)", "relative_intensity": 5, "raman_active": false, "kinetic_energy": "O 100%", "motion": "stretches Sn–O"}, {"frequency_cm-1": 558, "symmetry": "B2u (∥ b)", "relative_intensity": 1, "raman_active": false, "kinetic_energy": "O 94%", "motion": "stretches Sn–O"}, {"frequency_cm-1": 587, "symmetry": "B1g", "relative_intensity": null, "raman_active": true, "kinetic_energy": "O 93%", "motion": "stretches Sn–O"}, {"frequency_cm-1": 603, "symmetry": "B3u (∥ a)", "relative_intensity": 86, "raman_active": false, "kinetic_energy": "O 94%", "motion": "stretches Sn–O"}, {"frequency_cm-1": 621, "symmetry": "Ag", "relative_intensity": null, "raman_active": true, "kinetic_energy": "O 92%", "motion": "stretches Sn–O"}, {"frequency_cm-1": 641, "symmetry": "B2g", "relative_intensity": null, "raman_active": true, "kinetic_energy": "O 95%", "motion": "stretches Sn–O"}, {"frequency_cm-1": 641, "symmetry": "B1u (∥ c)", "relative_intensity": 72, "raman_active": false, "kinetic_energy": "O 95%", "motion": "stretches Sn–O"}, {"frequency_cm-1": 664, "symmetry": "B1g", "relative_intensity": null, "raman_active": true, "kinetic_energy": "O 95%", "motion": "stretches Sn–O"}, {"frequency_cm-1": 672, "symmetry": "B2u (∥ b)", "relative_intensity": 53, "raman_active": false, "kinetic_energy": "O 96%", "motion": "stretches Sn–O"}, {"frequency_cm-1": 683, "symmetry": "B3u (∥ a)", "relative_intensity": 0, "raman_active": false, "kinetic_energy": "O 94%", "motion": "stretches Sn–O"}, {"frequency_cm-1": 756, "symmetry": "B2u (∥ b)", "relative_intensity": 3, "raman_active": false, "kinetic_energy": "O 99%", "motion": "stretches Sn–O"}, {"frequency_cm-1": 757, "symmetry": "B1g", "relative_intensity": null, "raman_active": true, "kinetic_energy": "O 99%", "motion": "stretches Sn–O"}]}}, "ground_state": {"method": "r²SCAN", "program": "dft", "energy_above_hull_meV_per_atom": 58, "magnetic_order": "none"}, "notes_on_the_results": {"notes": ["The second strongest line, at 603 cm⁻¹, is 86% as strong as the strongest, so a small error could make them change places. No line or strength counts as a value, since the structure is unstable.", "The Born charges, as means over directions and each element's atoms, are 2.41 for Ca, 4.10 for Sn and −2.20 for O. A line's dipole needn't follow from the mean Born charges, since their principal values run from −3.03 to −1.68 for O.", "An imaginary frequency means that in r²SCAN the crystal would distort along that vibration. Moving the atoms along the vibration at 139i cm⁻¹ would lower the space group to Cmc2_1.", "The remaining notes are on the crystal's structure and ground state.", "Another structure of this formula, one from the Materials Project in space group Cmc2_1, lies 33 meV per atom below the crystal."]}, "run_times": {"this_property": ["r²SCAN DFPT Γ-point phonons, permittivity and Born charges with their ground state (24 atoms, 32 k-points, further k-points of its own for the field's response): 37 s on 16 vCPUs (AMD EPYC)."]}}